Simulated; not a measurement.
{"formula": "K2La2USe6", "space_group": "C2/m", "property": "band gap", "method": {"name": "HSE06, without phonons or spin–orbit coupling", "program": "dft", "known_error": "We have no test on such magnets, and in our tests on four magnetic dioxides of actinides HSE06 missed the measured gap by 0.3 eV on average."}, "notes": ["Whether the gap is direct is judged in the zone of the magnetic cell, which is twice as large as the crystal's primitive cell and folds its bands.", "Spin–orbit coupling, which is left out, splits a partly filled f shell, and may change this gap markedly.", "The remaining notes are on the crystal's structure and ground state.", "A partly filled 5f shell has several states in r²SCAN, and a calculation can end in one that is up to 0.1 eV per atom above the lowest, with another gap and another ranking of the magnetic orders.", "The ground state's moments on uranium are the spins alone, without the orbital moments that spin–orbit coupling brings. The real moments on uranium, and their order, may be quite different, or they may vanish.", "r²SCAN puts the filled 5f levels of uranium too high and the empty ones too low, so the real gap may be much wider than r²SCAN's.", "r²SCAN+rVV10 can choose the wrong magnetic order, or give one to a crystal that really has none."], "caution": "The crystal's structure or ground state is in some doubt; see the notes after the results.", "values": {"band_gap_eV": 2.59, "gap_type": "indirect", "least_direct_gap_eV": 2.67, "band_gap_with_spin_orbit_eV": null}, "structure": {"cell": {"a": 7.546, "b": 12.969, "c": 7.988, "beta": 108.56}, "sites": [["K", "4g", 0, 0.1705, 0], ["La", "4h", 0, 0.3341, 0.5], ["U", "2c", 0, 0, 0.5], ["Se", "4i", 0.2437, 0, 0.2925], ["Se", "8j", 0.2287, 0.1603, 0.708]], "relaxed_in": "r²SCAN+rVV10", "starting_structure": "a calculated one from the Alexandria database"}, "ground_state": {"method": "r²SCAN+rVV10", "program": "dft", "energy_above_hull_meV_per_atom": 49, "band_gap_eV": 0.96, "band_gap_with_spin_orbit_eV": 0.79, "magnetic_order": "antiferromagnetic", "kind_of_order_is_decided_in_this_method": false}, "notes_on_the_results": {"notes": ["HSE06 with spin–orbit coupling isn't set up here for magnets. The change that the coupling makes in r²SCAN+rVV10 would leave a gap of 2.42 eV, but what it does to this partly filled shell there needn't hold in HSE06.", "The remaining notes are on the crystal's structure and ground state.", "The magnetic order is undecided, since the lowest states are too close to rank with confidence.", "The gap depends on the order: in r²SCAN+rVV10 and on the same k-points, another state, with a net moment of 2.0 μB per formula unit, has a gap that is 0.09 eV narrower.", "In its magnetic order, a distortion strains the crystal by up to 0.2%, which is averaged out in the structure that is given.", "The ground state's band edges weren't searched for again with spin–orbit coupling, so its gap with that may be too wide."]}, "run_times": {"this_property": ["HSE06 single point with band energies, 2 runs (22 atoms, 12 k-points, bands at 7 k-points, spin-polarised): 33 min to 1.7 h each on 32 vCPUs (Intel Xeon).", "PBEsol+U single point, 2 runs (22 atoms, 4 k-points, spin-polarised): 25 s to 9.4 min each on 4 vCPUs (Intel Xeon).", "PBEsol+U search for the lowest filling of the orbitals (22 atoms, 4 k-points, spin-polarised, light settings): 9.4 min on 4 vCPUs (Intel Xeon).", "Together these used 73 vCPU-hours."]}}